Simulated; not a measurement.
{"formula": "BaSr2Ag3", "space_group": "P4/mmm", "property": "relaxed structure and formation energy", "method": {"name": "r²SCAN", "program": "dft", "known_error": "On alloys and other crystals with few anions or none in our tests, it missed measured formation enthalpies by 0.05 eV per atom and volumes by 1.5% on average. Its competing phases and elements may have used any of our builds. Put on one zero, their energies agreed within 0.13 meV per atom in nine of ten, but about one magnetic run in fifty ended in another state."}, "notes": ["A learned potential took the relaxation's first steps, and DFT finished it. No distortion of lower symmetry was looked for, except any that an order of spins or orbitals brings, so the crystal may be unstable against one.", "The hull is built from a list of measured and predicted phases of these elements, in the same method. Most of those were relaxed by a learned potential and then loosely by DFT, which in a few left the potential's cell as it was.", "In our tests the cohesive energies of 22 transition metals missed by 0.4 eV per atom on average, and a compound carries its elements' errors in proportion.", "The states at the Fermi level are averaged over about 0.1 eV.", "A label such as Ag1 counts that element's sites, in the structure's order.", "The formation energy is relative to bcc Ba, fcc Sr (ferromagnetic in r²SCAN, unlike the real metal; the moments lower that metal by about 8 meV per Sr atom) and fcc Ag.", "Our list of phases has no other structure of this formula, so none was compared."], "values": {"formation_energy_eV_per_atom": -0.227, "energy_above_hull_meV_per_atom": 55, "cohesive_energy_eV_per_atom": 2.6, "band_gap_eV": 0.0, "states_at_fermi_level_per_eV_per_atom": 0.79, "unenhanced_sommerfeld_coefficient_mJ_per_K2_per_mol_of_atoms": 1.87, "density_g_per_cm3": 5.68, "volume_Å3_per_atom": 31.02, "magnetic_order": "none", "dimensions_of_bonding": 3, "is_polar": false, "nearest_neighbours_Å": {"Sr–Ag": 3.35, "Ba–Ag": 3.55}, "neighbours": {"Ba": "8 Ag at 3.55 Å, 4 Ba at 3.97 Å and 2 Sr at 4.00 Å", "Sr": "8 Ag (4 at 3.35 and 4 at 3.40 Å), 5 Sr (1 at 3.83 and 4 at 3.97 Å) and 1 Ba at 4.00 Å", "Ag1": "8 Sr at 3.40 Å and 2 Ag at 3.74 Å", "Ag2": "4 Sr at 3.35 Å, 4 Ba at 3.55 Å and 1 Ag at 3.74 Å"}, "lowest_mixture_of_other_formulas": [{"formula": "SrAg", "space_group": "Pnma", "share_of_atoms": 0.667, "formation_energy_eV_per_atom": -0.289, "structure_is_from": "the Materials Project"}, {"formula": "BaAg", "space_group": "Pnma", "share_of_atoms": 0.333, "formation_energy_eV_per_atom": -0.267, "structure_is_from": "the Materials Project"}], "energy_above_that_mixture_meV_per_atom": 55}, "structure": {"cell": {"a": 3.967, "c": 11.83}, "sites": [["Ba", "1a", 0, 0, 0], ["Sr", "2g", 0, 0, 0.338], ["Ag", "1d", 0.5, 0.5, 0.5], ["Ag", "2h", 0.5, 0.5, 0.1836]], "relaxed_in": "r²SCAN", "before_relaxation": {"source": "a calculated one from the Alexandria database", "space_group": "P4/mmm", "cell": {"a": 4.029, "c": 11.796}, "sites": [["Ba", "1a", 0, 0, 0], ["Sr", "2g", 0, 0, 0.3374], ["Ag", "1d", 0.5, 0.5, 0.5], ["Ag", "2h", 0.5, 0.5, 0.1835]]}}, "notes_on_the_results": {"notes": ["No lower state came from starting with parallel spins."]}, "run_times": {"relaxation_and_ground_state": ["The learned potential PET-MAD, first guess at the structure, which DFT may not use (6 atoms): 20 s on 4 vCPUs (AMD EPYC).", "r²SCAN single point, 5 runs (6 atoms): from 7 s (243 k-points, light settings) to 14 s (50 k-points, spin-polarised) on 4 vCPUs (AMD EPYC), summing to 58 s.", "r²SCAN relaxation (6 atoms, 196 k-points, 4 steps): 14 s on 4 vCPUs (AMD EPYC).", "r²SCAN relaxation (6 atoms, 486 k-points, 4 steps): 10 s on 16 vCPUs (AMD EPYC).", "r²SCAN single point with band energies (6 atoms, 256 k-points, bands at 126 k-points): 16 s on 4 vCPUs (AMD EPYC).", "Together these used 9.9 vCPU-minutes."]}}